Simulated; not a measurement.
{"formula": "TlIBr2", "space_group": "R-3m", "property": "Bader charges", "method": {"name": "r²SCAN+rVV10, with Bader's analysis of the density", "program": "our DFT code", "known_error": "In our tests on over 100 crystals, our DFT code's and VASP's mean charges of an element differed by 0.01 e in the median, and by about 0.3 e at most, in perchlorates, where our DFT code's match a calculation with all the electrons."}, "notes": ["A Bader charge is not an oxidation state: in a salt it's usually smaller, and in an alloy it also counts how the atoms share the space.", "Our own script averages the atoms' charges, and gives any maximum of the density on a bond between two like atoms of a non-metal or metalloid to those atoms.", "The values leave out spin–orbit coupling.", "The remaining notes are on the crystal's structure and ground state.", "The gap of a halide in r²SCAN+rVV10 is typically 25 to 35% too narrow, by our tests.", "With spin–orbit coupling a gap in r²SCAN+rVV10 is usually too narrow, so it needn't be nearer the real one than the gap without."], "values": {"mean_charges_e": {"Tl": 0.7, "I": 0.22, "Br": -0.46}, "mean_basin_volumes_Å3": {"Tl": 33.1, "I": 51.0, "Br": 39.7}}, "structure": {"cell": {"a": 4.795, "c": 26.744}, "sites": [["Tl", "3a", 0, 0, 0], ["I", "3b", 0, 0, 0.5], ["Br", "6c", 0, 0, 0.3984]], "relaxed_in": "r²SCAN+rVV10", "starting_structure": "a calculated one from the Alexandria database"}, "ground_state": {"method": "r²SCAN+rVV10", "program": "our DFT code", "energy_above_hull_meV_per_atom": 111, "magnetic_order": "none"}, "notes_on_the_results": {"notes": ["The basins leave out 8% of the cell, where the density is under 0.001 electrons per bohr³."]}, "run_times": {"this_property": ["Our DFT code, r²SCAN+rVV10 single point with Bader charges (4 atoms, 256 k-points): 11 s on 4 vCPUs (Intel Xeon)."]}}